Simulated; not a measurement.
{"formula": "Ag4SiS4", "space_group": "C2", "property": "infrared spectrum", "method": {"name": "r²SCAN, from the harmonic vibrations at Γ and the Born charges", "program": "dft", "known_error": "In our tests of r²SCAN on 200 measured infrared and Raman lines of 41 crystals, half of the frequencies were within 1.6% and nine in ten within 7%, soft ones worst, but no intensity was compared with a measurement."}, "notes": ["By symmetry, the optical modes are 11A + 13B, seen in both Raman and infrared spectra.", "Only a few kinds of bond are examined in naming a mode's motion, so it may also stretch others.", "The lines are at their harmonic, transverse frequencies, and a negative one is imaginary. Stability away from Γ wasn't calculated. Intensities are areas, averaged over directions and for a mole of the formula as it's written. A relative one has the largest as 100. Brackets give the direction of the field that is absorbed. Only the main shares of the kinetic energy are given.", "The remaining notes are on the crystal's structure and ground state.", "r²SCAN puts Cu's and Ag's filled d levels too high, so such a compound's gap is typically 0.6 to 1.1 eV too narrow, and can close."], "caution": "Some of these results are doubtful; see the notes after them.", "values": {"infrared_active_lines": 24, "strongest_line_cm-1": null, "as_calculated_for_the_unstable_structure": {"strongest_line_cm-1": 474, "its_intensity_km_per_mol": 661, "total_intensity_km_per_mol": 2426, "highest_polar_longitudinal_frequency_cm-1": 514, "lines": [{"frequency_cm-1": -49, "symmetry": "B (⊥ b)", "relative_intensity": 0, "raman_active": true, "kinetic_energy": "Ag 92%"}, {"frequency_cm-1": 24, "symmetry": "B (⊥ b)", "relative_intensity": 1, "raman_active": true, "kinetic_energy": "Ag 92%"}, {"frequency_cm-1": 37, "symmetry": "B (⊥ b)", "relative_intensity": 5, "raman_active": true, "kinetic_energy": "Ag 78%, S 17%"}, {"frequency_cm-1": 38, "symmetry": "A (∥ b)", "relative_intensity": 0, "raman_active": true, "kinetic_energy": "Ag 96%"}, {"frequency_cm-1": 61, "symmetry": "B (⊥ b)", "relative_intensity": 5, "raman_active": true, "kinetic_energy": "Ag 85%"}, {"frequency_cm-1": 64, "symmetry": "A (∥ b)", "relative_intensity": 3, "raman_active": true, "kinetic_energy": "Ag 79%, S 17%"}, {"frequency_cm-1": 88, "symmetry": "A (∥ b)", "relative_intensity": 0, "raman_active": true, "kinetic_energy": "Ag 88%"}, {"frequency_cm-1": 95, "symmetry": "B (⊥ b)", "relative_intensity": 0, "raman_active": true, "kinetic_energy": "Ag 90%"}, {"frequency_cm-1": 112, "symmetry": "B (⊥ b)", "relative_intensity": 15, "raman_active": true, "kinetic_energy": "Ag 43%, S 43%"}, {"frequency_cm-1": 125, "symmetry": "A (∥ b)", "relative_intensity": 0, "raman_active": true, "kinetic_energy": "Ag 92%"}, {"frequency_cm-1": 133, "symmetry": "B (⊥ b)", "relative_intensity": 9, "raman_active": true, "kinetic_energy": "S 69%, Ag 26%", "motion": "stretches Ag–S"}, {"frequency_cm-1": 144, "symmetry": "A (∥ b)", "relative_intensity": 16, "raman_active": true, "kinetic_energy": "Ag 50%, S 41%"}, {"frequency_cm-1": 157, "symmetry": "B (⊥ b)", "relative_intensity": 0, "raman_active": true, "kinetic_energy": "S 88%", "motion": "turns SiS₄ groups"}, {"frequency_cm-1": 173, "symmetry": "A (∥ b)", "relative_intensity": 1, "raman_active": true, "kinetic_energy": "S 82%", "motion": "turns SiS₄ groups"}, {"frequency_cm-1": 190, "symmetry": "B (⊥ b)", "relative_intensity": 2, "raman_active": true, "kinetic_energy": "S 62%, Ag 23%, Si 15%", "motion": "stretches Ag–S"}, {"frequency_cm-1": 224, "symmetry": "A (∥ b)", "relative_intensity": 4, "raman_active": true, "kinetic_energy": "S 97%", "motion": "bends SiS₄ groups"}, {"frequency_cm-1": 238, "symmetry": "A (∥ b)", "relative_intensity": 18, "raman_active": true, "kinetic_energy": "S 84%", "motion": "bends SiS₄ groups"}, {"frequency_cm-1": 241, "symmetry": "B (⊥ b)", "relative_intensity": 17, "raman_active": true, "kinetic_energy": "S 83%", "motion": "bends SiS₄ groups"}, {"frequency_cm-1": 253, "symmetry": "A (∥ b)", "relative_intensity": 0, "raman_active": true, "kinetic_energy": "S 98%", "motion": "bends SiS₄ groups"}, {"frequency_cm-1": 287, "symmetry": "B (⊥ b)", "relative_intensity": 21, "raman_active": true, "kinetic_energy": "S 84%", "motion": "bends SiS₄ groups"}, {"frequency_cm-1": 374, "symmetry": "A (∥ b)", "relative_intensity": 0, "raman_active": true, "kinetic_energy": "S 100%", "motion": "stretches Si–S symmetrically"}, {"frequency_cm-1": 470, "symmetry": "B (⊥ b)", "relative_intensity": 75, "raman_active": true, "kinetic_energy": "Si 61%, S 39%", "motion": "stretches Si–S antisymmetrically"}, {"frequency_cm-1": 474, "symmetry": "A (∥ b)", "relative_intensity": 100, "raman_active": true, "kinetic_energy": "Si 60%, S 40%", "motion": "stretches Si–S antisymmetrically"}, {"frequency_cm-1": 495, "symmetry": "B (⊥ b)", "relative_intensity": 72, "raman_active": true, "kinetic_energy": "Si 64%, S 36%", "motion": "stretches Si–S antisymmetrically"}]}}, "structure": {"cell": {"a": 11.273, "b": 6.358, "c": 6.04, "beta": 121.05}, "sites": [["Ag", "2a", 0, 0, 0], ["Ag", "2b", 0, 0.4068, 0.5], ["Ag", "4c", 0.1456, 0.0233, 0.6143], ["Si", "2a", 0, 0.5085, 0], ["S", "4c", 0.1264, 0.6902, 0.3415], ["S", "4c", 0.1464, 0.3121, 0.9682]], "relaxed_in": "r²SCAN", "starting_structure": "a calculated one from the Alexandria database"}, "ground_state": {"method": "r²SCAN", "program": "dft", "energy_above_hull_meV_per_atom": 87, "magnetic_order": "none"}, "notes_on_the_results": {"notes": ["No line or strength counts as a value, since the structure is unstable.", "The Born charges, as means over directions and each element's atoms, are 1.15 for Ag, 2.87 for Si and −1.86 for S. A line's dipole needn't follow from the mean Born charges, since their principal values run from 0.34 to 1.61 for Ag and from −2.84 to −1.30 for S.", "An imaginary frequency means that in r²SCAN the crystal would distort along that vibration. Moving the atoms along the vibration at 49i cm⁻¹ would lower the space group to P1."]}, "run_times": {"this_property": ["r²SCAN DFPT Γ-point phonons, permittivity and Born charges with their ground state (9 atoms, 5×5×5 k-mesh, further k-points of its own for the field's response): 2.7 min on 16 vCPUs (Intel Xeon)."]}}